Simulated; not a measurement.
{"formula": "Li2Mn(AsO4)(CO3)", "space_group": "P2_1/m", "property": "magnetic ground state among collinear orders", "method": {"name": "r²SCAN+U (U = 1.7 eV on Mn)", "program": "dft", "known_error": "On oxides and halides with a U in our tests, it told rightly whether a magnet has a net moment or is an antiferromagnet in 158 of 184, missed measured ordered moments by 0.3 μB on average, and gave an order to 10 of 11 that really have none. Its competing phases and elements may have used any of our builds. Put on one zero, their energies agreed within 0.13 meV per atom in nine of ten, but about one magnetic run in fifty ended in another state."}, "notes": ["The moments are spins alone, and a site's is that within a sphere whose radius is about 0.4 of its atom's shortest bond.", "A label such as O1 counts that element's sites, in the structure's order.", "In our tests on oxides, the gap in r²SCAN with a U missed measured ones by 0.5 eV on average, and was about as often too wide as too narrow."], "caution": "Some of these results are doubtful; see the notes after them.", "structure": {"cell": {"a": 5.138, "b": 6.374, "c": 8.578, "beta": 91.87}, "sites": [["Li", "4f", 0.2078, 0.0222, 0.2951], ["Mn", "2e", 0.7739, 0.25, 0.1595], ["C", "2e", 0.7096, 0.25, 0.4529], ["As", "2e", 0.2982, 0.25, 0.9296], ["O", "2e", 0.185, 0.25, 0.1108], ["O", "2e", 0.4993, 0.25, 0.369], ["O", "2e", 0.6295, 0.25, 0.9507], ["O", "2e", 0.7231, 0.25, 0.5996], ["O", "2e", 0.9269, 0.25, 0.3734], ["O", "4f", 0.1965, 0.0461, 0.8199]], "relaxed_in": "r²SCAN+U (U = 1.7 eV on Mn)", "starting_structure": "a calculated one from the Materials Project"}, "values": {"magnetic_order": "antiferromagnetic", "kind_of_order_is_decided_in_this_method": true, "net_moment_μB_per_formula_unit": 0.0, "site_moments_μB": {"Mn": [3.33, -3.33], "O1": [0.05, -0.05], "O2": [0.03, -0.03], "O5": [0.03, -0.03]}, "list_of_orders": [{"order": "the ground state's order (spins opposed in none of the Mn–Mn pairs at 4.84 Å, all at 5.01 Å and all at 6.99 Å)", "energy_meV_per_magnetic_atom": -2.2}, {"order": "spins opposed in none of the Mn–Mn pairs at 4.84 Å, all at 5.01 Å and none at 6.99 Å", "energy_meV_per_magnetic_atom": -2.2}, {"order": "spins opposed in all of the Mn–Mn pairs at 4.84 Å, none at 5.01 Å and all at 6.99 Å", "energy_meV_per_magnetic_atom": -1.8}, {"order": "spins opposed in all of the Mn–Mn pairs at 4.84 Å, none at 5.01 Å and none at 6.99 Å", "energy_meV_per_magnetic_atom": -1.8}, {"order": "parallel spins", "energy_meV_per_magnetic_atom": 0}]}, "ground_state": {"method": "r²SCAN+U", "program": "dft", "energy_above_hull_meV_per_atom": 39}, "notes_on_the_results": {"notes": ["By their coarse meshes of k-points, the list's energies can be several meV off.", "Spins are parallel out to 4.84 Å, and opposed in all of the Mn–Mn pairs at 5.01 Å and in all at 5.14 Å. The spins form alternating (101) layers, 4.3 Å apart.", "This is the lowest state found from ten collinear starts. The list's distances and energies, per Mn, are from rougher runs with fewer k-points, on the structure relaxed from parallel spins. With the full k-points, and relaxed only where that promised a gain, this state lies 2.3 meV per Mn below parallel spins. Relaxing this order promised next to no gain, so its structure is the one to which the parallel start relaxed. The list leaves out further states, from −0.3 up.", "The electrons with a U may settle in several states, and this is the lowest that a search found in this cell."]}}